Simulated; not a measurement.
{"formula": "TaNbB4", "space_group": "Immm", "property": "Bader charges", "method": {"name": "r²SCAN, with Bader's analysis of the density", "program": "our DFT code", "known_error": "In our tests on over 100 crystals, our DFT code's and VASP's mean charges of an element differed by 0.01 e in the median, and by about 0.3 e at most, in perchlorates, where our DFT code's match a calculation with all the electrons."}, "notes": ["A Bader charge is not an oxidation state: in a salt it's usually smaller, and in an alloy it also counts how the atoms share the space.", "Our own script averages the atoms' charges, and gives any maximum of the density on a bond between two like atoms of a non-metal or metalloid to those atoms.", "Electrons between the atoms, as in an electride, count as an atom's unless the density has a maximum there.", "The values leave out spin–orbit coupling."], "values": {"mean_charges_e": {"Ta": 1.55, "Nb": 1.39, "B": -0.74}, "mean_basin_volumes_Å3": {"Ta": 11.4, "Nb": 11.3, "B": 8.1}}, "structure": {"cell": {"a": 3.097, "b": 5.363, "c": 6.627}, "sites": [["Ta", "2a", 0, 0, 0], ["Nb", "2c", 0.5, 0.5, 0], ["B", "8l", 0, 0.3333, 0.2503]], "relaxed_in": "r²SCAN", "starting_structure": "a calculated one from the Alexandria database"}, "ground_state": {"method": "r²SCAN", "program": "our DFT code", "energy_above_hull_meV_per_atom": 32, "magnetic_order": "none"}, "run_times": {"this_property": ["Our DFT code, r²SCAN single point with Bader charges (6 atoms, 1,728 k-points): 33 s on 4 vCPUs (AMD EPYC)."]}}